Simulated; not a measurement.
{"formula": "BiOI", "space_group": "P4/nmm", "property": "an insulator's gap by self-consistent GW, the same whatever the starting functional", "method": {"name": "QSGW, starting from the crystal as relaxed in r²SCAN+rVV10", "program": "VASP 6.6.1; our DFT code", "as_run": ["QSGW, by VASP on top of our DFT code's G₀W₀, on the structure that r²SCAN+rVV10 relaxed in our DFT code, without spin–orbit coupling or phonons. Starting from HSE06, the levels and orbitals are iterated in both G and the screening."], "by_quantity": ["band gap, least direct gap: QSGW"], "in_general": "Quasiparticle self-consistent GW iterates the levels and orbitals until they reproduce themselves, so it doesn't depend on the starting functional. Its screening lacks the attraction between electrons and holes and is too weak, so its gaps were 0.55 eV wider than measured ones on average over 154 crystals (Großmann and colleagues, 2025). Spin–orbit coupling and phonons, which both narrow gaps, are left out. Our DFT code calculates the first step and VASP the further cycles. Our own scripts extrapolate the first step in plane waves and k-points, add the cycles' change, corrected for their coarse mesh, and interpolate onto denser bands."}, "notes": ["QSGW, by VASP on top of our DFT code's G₀W₀, on the structure that r²SCAN+rVV10 relaxed in our DFT code, without spin–orbit coupling or phonons. Starting from HSE06, the levels and orbitals are iterated in both G and the screening.", "Spin–orbit coupling on Bi and I can narrow the gap by tenths of an eV or more where their p or d states form a band edge, above all a degenerate one."], "values": {"band_gap_by_QSGW_in_eV": 2.94, "least_direct_gap_by_QSGW_in_eV": 3.24}, "structure": {"origin_choice": 2, "cell": {"a": 3.991, "c": 9.24}, "sites": [["Bi", "2c", 0.25, 0.25, 0.1318], ["O", "2a", 0.75, 0.25, 0], ["I", "2c", 0.25, 0.25, 0.6689]], "relaxed_in": "r²SCAN+rVV10", "starting_structure": "a measured one from the Crystallography Open Database"}, "notes_on_the_results": {"notes": ["Band gap by QSGW: 2.94 eV, indirect, from X to Z. The least direct gap is 3.24 eV, at Z.", "Between the two edge states HSE06 gives a gap of 2.38 eV, one step of GW from it gives 2.92 and QSGW gives 2.94."], "on_the_method": {"caveats": ["The numerical error is about ±0.20 eV, its largest part from the wide broadening with which the cycles were run."], "uncertainty_of_the_calculation": {"band gap": "0.2 eV"}}}, "run_times": {"this_calculation": ["Our DFT code, G₀W₀@HSE06 quasiparticle energies with their ground state, 2 runs (6 atoms, 372 bands, 100 eV screening cutoff): 96 s (16 k-points) and 3.2 min (36 k-points) on 4 vCPUs (AMD EPYC).", "Our DFT code, G₀W₀@r²SCAN quasiparticle energies with their ground state, 4 runs (6 atoms, 4 k-points): from 24 s (372 bands, 100 eV screening cutoff) to 7.6 min (1,447 bands, 260 eV screening cutoff) on 4 vCPUs, summing to 9.7 min.", "Our DFT code, r²SCAN+rVV10 single point with band energies (6 atoms, 64 k-points, bands at 9 k-points): 14 s on 4 vCPUs (Intel Xeon)."]}}